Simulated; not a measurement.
{"formula": "GaSb", "space_group": "P6_3mc", "property": "point defect", "of": {"defect": "Pm on Ga's site"}, "method": {"name": "HSE06 supercell at one k-point, with the atoms held where r²SCAN+rVV10 left them after a search in PBEsol, and corrected for its size, with the 4f electrons of Pm held in the core, as many as Pm³⁺ has", "program": "VASP 6.6.1, with our DFT code for the band gap and the permittivities, and pydefect 0.10.1 for the correction", "known_error": "This sort of defect wasn't checked systematically, but donors' levels deeper than 0.1 eV were 0.3 eV from measured ones on average, and anion vacancies' 0.5 eV; any level at which the 4f shell of Pm gains or loses an electron is missing, and so is any charge that needs one."}, "notes": ["The 4f electrons of Pm are held in the core, so any band edge, level or trapping that they would bring is left out.", "The remaining notes are on the crystal's structure and ground state.", "The ground state's two gaps alone don't show whether spin–orbit coupling has inverted the bands.", "With spin–orbit coupling a gap in r²SCAN+rVV10 is usually too narrow, unless the bands are inverted, so it needn't be nearer the real one than the gap without."], "caution": "Some of these results are doubtful; see the notes after them.", "structure": {"cell": {"a": 4.301, "c": 7.094}, "sites": [["Ga", "2b", "1/3", "2/3", 0], ["Sb", "2b", "1/3", "2/3", 0.3737]], "relaxed_in": "r²SCAN+rVV10", "starting_structure": "a calculated one from the Materials Project"}, "values": {"host_band_gap_eV": 0.74, "stable_charges": [0], "transition_levels": []}, "ground_state": {"method": "r²SCAN+rVV10", "program": "our DFT code", "energy_above_hull_meV_per_atom": 12, "magnetic_order": "none"}, "notes_on_the_results": {"notes": ["Charges from +2 to −2 were calculated, in a supercell of 48 atoms whose images lie 11.2 Å apart. There, at one mean-value k-point, away from Γ, VASP relaxed 19 defect structures with PBEsol, and then, with r²SCAN+rVV10, the best at each charge that the defect held. A relaxation stops, often at its first step in the second functional, once it is predicted to gain under 4 meV more in the first or 8 meV in the second, and that gain is counted. One that runs out of steps may have up to 50 meV left. The size correction (after Kumagai and Oba) uses a static permittivity of 14.8 to 15.3 by axis. Across a direct gap of only 0.45 eV that permittivity may be too large, and so the correction too small.", "VASP then ran HSE06 on two of the defect's structures and on the perfect cell, with the atoms held. Those are the states that were stable in r²SCAN or might become so, and the hybrid hasn't tested any other charge. The valence-band top is the perfect cell's highest level, moved by r²SCAN's step from its k-point to the true top, and the gap of 0.7 eV is HSE06's by our DFT code. These values leave out spin–orbit coupling, which narrows the ground state's gap by 0.23 eV.", "The defect is neutral at every Fermi level, with no level found in the gap. No positive state was found to be stable in the gap. No negative state was found to be stable in the gap (though the crossing (0/−1) lies only 0.49 eV inside the conduction band).", "Counting from the valence-band top, the study from r²SCAN+rVV10's energies, in the same gap, has no level in the gap.", "At a charge of 0, it has 6 Sb at 2.92 to 3.37 Å and 4 Ga at 3.04 to 3.44 Å, where Ga had 4 Sb at 2.64 Å (of which 1 Sb is now 4.72 Å away), and lies 2.5 Å off the site.", "At a charge of 0 it has moved so far that it is really an interstitial beside a vacancy. An electron that might trap itself beside it wasn't sought. Only the nearest neighbours are listed, so longer bonds may be left out.", "The remaining notes are on the crystal's structure and ground state.", "The crystal lies 12 meV per atom above another structure of this formula, one from the Materials Project in space group F-43m.", "In r²SCAN+rVV10, a gap as narrow as this crystal's is often half the real one, or less."]}, "run_times": {"this_property": ["Our DFT code, r²SCAN single point, 2 runs (4 atoms): 6 s (108 k-points) and 9 s (486 k-points) on 4 vCPUs.", "Our DFT code, r²SCAN single point with band energies, 2 runs (4 atoms, 245 k-points): 7 s (bands at 15 k-points) and 12 s (bands at 112 k-points) on 4 vCPUs (Intel Xeon).", "Our DFT code, HSE06 single point with band energies (4 atoms, 196 k-points, bands at 2 k-points): 27 s on 16 vCPUs (AMD EPYC).", "Our DFT code, r²SCAN single point with band energies (4 atoms, 196 k-points, bands at 4 k-points): 6 s on 4 vCPUs (AMD EPYC).", "Our DFT code, r²SCAN DFPT Γ-point phonons, permittivity and Born charges with their ground state (4 atoms, 486 k-points, 1,568-point k-mesh for the density and further k-points of its own for the field's response): 68 s on 16 vCPUs (AMD EPYC).", "pydefect, finite-size charge corrections, 19 runs: 2 to 3 s each on 4 vCPUs, summing to 41 s.", "Its runs, timed or not, include those on the perfect crystal, and the semilocal search for the defect's structures."]}}